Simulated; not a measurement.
{"formula": "YTa2Ru2", "space_group": "I4/mmm", "property": "Mössbauer parameters", "of": {"nucleus": "99Ru"}, "method": {"name": "r²SCAN", "program": "dft", "known_error": "In our tests its isomer shifts missed 11 measured ones by 0.06 mm/s on average, of a range of 1.9."}, "notes": ["The parameters are for atoms at rest. Velocities are for the γ ray of 89.4 keV. The coupling is eQVzz, for the excited level's tabulated quadrupole moment Q of +231 mb (Stone, IAEA, INDC(NDS)-0833, 2021).", "The isomer shift is against Ru metal, from the density at the nucleus by a straight line that is fitted to the measured shifts of 11 sites. Four of those are complex ions, which we calculated in salts of our own choice. We haven't compared this nucleus's calculated couplings with measured ones.", "Spin–orbit coupling is left out, which can move the gradients at and beside Ta. In our tests it moved some heavy elements' by next to nothing, and Bi's in Bi₂Se₃ by over half."], "values": {"sites": {"Ru": {"isomer_shift_mm_per_s": 0.42, "quadrupole_coupling_mm_per_s": -0.59, "Vzz_1e21_V_per_m2": -7.63, "asymmetry": 0, "Vzz_axis": "along c (towards a neighbouring Ru)"}}}, "structure": {"cell": {"a": 4.336, "c": 10.641}, "sites": [["Y", "2a", 0, 0, 0], ["Ta", "4d", 0, 0.5, 0.25], ["Ru", "4e", 0, 0, 0.3803]], "relaxed_in": "r²SCAN", "starting_structure": "a calculated one from the Open Quantum Materials Database"}, "ground_state": {"method": "r²SCAN", "program": "dft", "energy_above_hull_meV_per_atom": 79, "magnetic_order": "none"}, "notes_on_the_results": {"notes": ["By Löwdin's projections, Ru's d orbitals hold 7.36 electrons, and dxy + dx²−y² − (dxz + dyz)/2 − dz² is −0.03, with z along the axis of Vzz. These counts move charge from anions to cations, so they compare only between sites with like neighbours, and to about 0.03 electron. A positive imbalance makes Vzz more positive, but uneven p orbitals, which aren't counted, often outweigh it."]}, "run_times": {"this_property": ["r²SCAN single point with electric field gradients, 2 runs (5 atoms): 21 s (1,944 k-points) and 35 s (4,000 k-points) on 4 vCPUs (Intel Xeon).", "r²SCAN single point (5 atoms, 864 k-points): 17 s on 4 vCPUs (Intel Xeon).", "Together these used 4.9 vCPU-minutes."]}}